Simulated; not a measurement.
{"formula": "Zr2Ir3Ga", "space_group": "P6_3/mmc", "property": "relaxed structure and formation energy", "method": {"name": "r²SCAN", "program": "dft", "known_error": "On alloys and other crystals with few anions or none in our tests, it missed measured formation enthalpies by 0.05 eV per atom and volumes by 1.5% on average. Its competing phases and elements may have used any of our builds. Put on one zero, their energies agreed within 0.13 meV per atom in nine of ten, but about one magnetic run in fifty ended in another state."}, "notes": ["A learned potential took the relaxation's first steps, and DFT finished it. No distortion of lower symmetry was looked for, except any that an order of spins or orbitals brings, so the crystal may be unstable against one.", "The values with spin–orbit coupling rest on a further run, with no atom moved. All the others leave it out.", "The hull is built from a list of measured and predicted phases of these elements, in the same method. Most of those were relaxed by a learned potential and then loosely by DFT, which in a few left the potential's cell as it was.", "In our tests the cohesive energies of 22 transition metals missed by 0.4 eV per atom on average, and a compound carries its elements' errors in proportion.", "The states at the Fermi level are averaged over about 0.1 eV.", "The formation energy is relative to ω-Zr (lower in r²SCAN than its usual form), fcc Ir and α-Ga.", "Our list of phases has no other structure of this formula, so none was compared."], "structure": {"cell": {"a": 5.397, "c": 7.898}, "sites": [["Zr", "4f", "1/3", "2/3", 0.0584], ["Ir", "6h", 0.8301, 0.6602, 0.25], ["Ga", "2a", 0, 0, 0]], "relaxed_in": "r²SCAN", "before_relaxation": {"source": "a calculated one from the Alexandria database", "space_group": "P6_3/mmc", "cell": {"a": 5.426, "c": 7.977}, "sites": [["Zr", "4f", "1/3", "2/3", 0.0598], ["Ir", "6h", 0.8298, 0.6596, 0.25], ["Ga", "2a", 0, 0, 0]]}}, "values": {"formation_energy_eV_per_atom": -0.86, "energy_above_hull_meV_per_atom": 46, "cohesive_energy_eV_per_atom": 6.79, "band_gap_eV": 0.0, "states_at_fermi_level_per_eV_per_atom": 0.67, "unenhanced_sommerfeld_coefficient_mJ_per_K2_per_mol_of_atoms": 1.58, "density_g_per_cm3": 13.82, "volume_Å3_per_atom": 16.6, "magnetic_order": "none", "formation_energy_with_spin_orbit_eV_per_atom": -0.86, "band_gap_with_spin_orbit_eV": 0.0, "states_at_fermi_level_with_spin_orbit_per_eV_per_atom": 0.72, "dimensions_of_bonding": 3, "is_polar": false, "nearest_neighbours_Å": {"Ir–Ga": 2.53, "Zr–Ir": 2.87}, "neighbours": {"Zr": "9 Ir (3 at 2.87 and 6 at 3.09 Å), 4 Zr (1 at 3.03 and 3 at 3.25 Å) and 3 Ga at 3.15 Å", "Ir": "2 Ga at 2.53 Å, 4 Ir (2 at 2.65 and 2 at 2.75 Å) and 6 Zr (2 at 2.87 and 4 at 3.09 Å) [icosahedron]", "Ga": "6 Ir at 2.53 Å and 6 Zr at 3.15 Å [icosahedron]"}, "shortest_distances_of_other_pairs_Å": {"Ga–Ga": 3.95}, "lowest_mixture_of_other_formulas": [{"formula": "Zr2Ir5Ga", "space_group": "Pbam", "share_of_atoms": 0.444, "formation_energy_eV_per_atom": -0.852, "structure_is_by_analogy": true}, {"formula": "ZrIrGa", "space_group": "P-62m", "share_of_atoms": 0.333, "formation_energy_eV_per_atom": -0.932, "structure_is_by_analogy": true}, {"formula": "ZrIr", "space_group": "Cmcm", "share_of_atoms": 0.222, "formation_energy_eV_per_atom": -0.972, "structure_is_from": "the Materials Project"}], "energy_above_that_mixture_meV_per_atom": 46}, "notes_on_the_results": {"notes": ["No lower state came from starting with parallel or opposed spins."]}, "run_times": {"relaxation_and_ground_state": ["The learned potential PET-MAD, first guess at the structure, which DFT may not use (12 atoms): 21 s on 4 vCPUs (Intel Xeon).", "r²SCAN single point, 10 runs (12 atoms): from 10 s (240 k-points, light settings) to 21 s (245 k-points, spin-polarised, light settings) on 4 vCPUs, summing to 2.7 min.", "r²SCAN single point, 2 runs (24 atoms, 120 k-points, spin-polarised, light settings): 62 to 64 s each on 16 vCPUs (Intel Xeon).", "r²SCAN relaxation (12 atoms, 245 k-points, 5 steps): 8 s on 16 vCPUs (Intel Xeon).", "r²SCAN single point with band energies (12 atoms, 320 k-points, bands at 109 k-points): 11 s on 16 vCPUs (AMD EPYC).", "r²SCAN single point with density of states (12 atoms, 108 k-points, 864-point k-mesh for the density of states): 21 s on 4 vCPUs (AMD EPYC).", "r²SCAN+SOC single point with density of states (12 atoms, 108 k-points, 864-point k-mesh for the density of states): 25 s on 16 vCPUs (AMD EPYC).", "Together these used 59 vCPU-minutes."]}}